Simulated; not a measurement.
{"formula": "K5O2Br", "space_group": "Cmcm", "property": "spin–orbit splittings at the band edges", "method": {"name": "r²SCAN with spin–orbit coupling", "program": "dft", "known_error": "In our tests on 11 semiconductors with no atom heavier than tellurium, r²SCAN's split-off energies were typically 5% under the measured ones (in Carrier and Wei, arXiv:cond-mat/0403409), while its gaps are usually too narrow, and its spin splittings have had only one test against measurement (Sakano et al., arXiv:1205.3005)."}, "notes": ["The bands, and so the gap, were made self-consistent with spin–orbit coupling, with no atom moved.", "The crystal has an inversion, which with time reversal keeps every level twofold, so no band's spins are split.", "Coordinates of k are in the reciprocal axes of the conventional cell.", "The remaining notes are on the crystal's structure and ground state.", "The gap in r²SCAN+rVV10 is typically 20 to 30% too narrow, by our tests."], "values": {"r²SCAN_gap_without_the_coupling_eV": 1.22, "r²SCAN_gap_with_the_coupling_eV": 1.22, "valence_top_at": "near k = (0.25, 0, 0)", "conduction_bottom_at": "Γ", "valence_spin_splitting_meV": 0, "valence_spin_splitting_coefficient_α_eV_Å": 0, "conduction_spin_splitting_meV": 0, "conduction_spin_splitting_coefficient_α_eV_Å": 0}, "structure": {"cell": {"a": 5.228, "b": 13.413, "c": 13.177}, "sites": [["K", "4c", 0, 0.1845, 0.25], ["K", "8f", 0, 0.0414, 0.6096], ["K", "8f", 0, 0.3239, 0.5184], ["O", "8f", 0, 0.1413, 0.0564], ["Br", "4c", 0, 0.4288, 0.25]], "relaxed_in": "r²SCAN+rVV10", "starting_structure": "a calculated one from the Alexandria database"}, "ground_state": {"method": "r²SCAN+rVV10", "program": "dft", "energy_above_hull_meV_per_atom": 69, "magnetic_order": "none"}, "notes_on_the_results": {"notes": ["Without the coupling, neither edge is a threefold level that lies clear of the other bands, so no split-off energy is given."]}, "run_times": {"this_property": ["r²SCAN single point, 2 runs (16 atoms): 20 s (24 k-points) and 29 s (80 k-points) on 4 vCPUs (Intel Xeon).", "r²SCAN single point with band energies (16 atoms, 24 k-points, bands at 45 k-points): 12 s on 16 vCPUs (Intel Xeon).", "r²SCAN single point with band energies (16 atoms, 24 k-points, bands at 23 k-points): 29 s on 4 vCPUs (Intel Xeon).", "r²SCAN+SOC single point with band energies (16 atoms, 24 k-points, with a search for the band edges over many further k-points): 20 s on 16 vCPUs (Intel Xeon).", "Together these used 14 vCPU-minutes."]}}